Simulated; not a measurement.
{"formula": "TaW", "space_group": "Pm-3m", "property": "dilute substitutional solute", "of": {"solute": "Cu"}, "method": {"name": "r²SCAN supercell, relaxed in a fixed cell and corrected for its strain", "program": "dft", "known_error": "In pure non-magnetic metals, plain r²SCAN missed 22 measured heats of solution by 0.13 eV on average and up to 0.5, 32 changes of volume by 0.6 Å³ and up to 3.8, with transition metals' the worst, and 18 bindings with a vacancy by 0.07 eV and up to 0.2, and all three heats at saturation were 0.3 to 0.7 eV too high; no compound was checked."}, "notes": ["One atom of Cu took the place of one of W or Ta in a supercell of 54 atoms that repeats every 9.7 Å, and the atoms were relaxed in the fixed cell. Each of two unlike sites was calculated.", "The values leave out spin–orbit coupling."], "values": {"replaces": "W", "heat_of_solution_from_its_element_eV": 0.65, "chemical_potential_of_the_replaced_atom_for_that_heat_from_its_element_eV": -0.18, "heat_of_solution_at_saturation_eV": 0.65, "change_of_volume_Å3_per_solute_atom": -2.6, "strongest_binding_with_a_neighbouring_vacancy_that_is_not_rare_at_that_chemical_potential_eV": 0.25, "that_vacancy_is_of": "W"}, "structure": {"cell": {"a": 3.227}, "sites": [["Ta", "1a", 0, 0, 0], ["W", "1b", 0.5, 0.5, 0.5]], "relaxed_in": "r²SCAN", "starting_structure": "a calculated one from the Open Quantum Materials Database"}, "ground_state": {"method": "r²SCAN", "program": "dft", "energy_above_hull_meV_per_atom": 9, "magnetic_order": "none"}, "notes_on_the_results": {"notes": ["Its heat of solution on W is 0.65 eV, counted from fcc Cu (space group Fm-3m). That is for the growth of the host that favours the solute most, with a chemical potential, counted from the element at 0 K, of −0.18 eV for W, in equilibrium with solid Ta₂W from Alexandria and solid Ta₄W₅ (structure by analogy). The heat would be 2.14 eV on Ta, in the growth that favours each. None of the compounds of Cu that were calculated would form first in that growth, so the heat at saturation is the same. The higher the heat at saturation, the less dissolves.", "With the Cu on W, relaxing moves the nearest atoms: 8 Ta by under 0.01 Å; 6 W by 0.01 Å inwards. The Cu stays on the site, and as nearest neighbours has 8 Ta at 2.79 Å and 6 W at 3.22 Å. By the cell's stress and the host's bulk modulus, each atom of Cu would shrink the crystal by 2.6 Å³, or 15% of a mean atom's volume. The Cu has next to no moment.", "On Ta the Cu would change the volume by −4.7 Å³, and has 8 W at 2.76 Å and 6 Ta at 3.21 Å.", "Its binding energy with a vacancy of W at 3.23 Å is 0.25 eV, so they attract. There the Cu, which is on W, moves 0.03 Å away from the empty site. With other neighbours it is 0.35 eV for Ta at 2.79 Å. Each is counted from the solute and the vacancy in cells of their own, with every cell corrected for its strain. A lone vacancy takes 3.03 eV on W and 5.02 eV on Ta, in the growth for which the heat of solution is given. A kind that takes over 0.3 eV more than the cheapest is rare, and its binding doesn't count.", "No site between the atoms was calculated. Each cell was relaxed again after the Cu, or a lone vacancy's neighbour, had been pushed 0.3 Å off its place, so that no symmetry could hold it. That gained no more than 0.02 eV. A lower form may still have been missed. Zero-point motion and the entropy of vibrations are left out.", "The remaining notes are on the crystal's structure and ground state.", "The crystal lies 9 meV per atom above another structure of this formula, one from OQMD in space group Imma."]}, "run_times": {"this_property": ["Choice of a supercell: 4 s on 16 vCPUs (AMD EPYC).", "r²SCAN single point, 3 runs (2 atoms, 6,912 k-points): 8 to 10 s each on 4 vCPUs (Intel Xeon), summing to 28 s.", "r²SCAN single point, 14 runs: from 24 s (53 atoms, 3×3×3 k-mesh, spin-polarised) to 3.3 min (53 atoms, 256 k-points) on 16 vCPUs, summing to 20 min.", "r²SCAN relaxation in a fixed cell, 18 runs (3×3×3 k-mesh): from 10 s to 3.9 min (both of those: 53 atoms, 5 steps) on 16 vCPUs, summing to 23 min.", "Together these used 11 vCPU-hours.", "Its runs, timed or not, include those on the perfect crystal, but not any shared ones behind its elements' energies and its competing phases."]}}